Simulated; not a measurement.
{"formula": "RbCaPSe4", "space_group": "P2_1/m", "property": "effective masses", "method": {"name": "r²SCAN+rVV10 without spin–orbit coupling or phonons, as the bare bands' conductivity masses, averaged over each edge's carriers at 300 K", "program": "The DFT code and BoltzTraP2 26.3.1", "known_error": "In our tests against HSE06 with spin–orbit coupling, r²SCAN's mean masses were 8% off for the electrons of 12 semiconductors and 13% off for the holes of nine, which were mostly too light."}, "notes": ["A carrier's mass is the harmonic mean over directions.", "The distance to the next band is the least at one k-point, among the states within 0.1 eV of the edge.", "Coordinates of k are in the reciprocal axes of the conventional cell.", "The remaining notes are on the crystal's structure and ground state.", "The gap in r²SCAN+rVV10 is typically 20 to 30% too narrow, by our tests."], "values": {"electron_mass_mₑ": 0.69, "electron_masses_by_direction_mₑ": {"along b": 0.45, "at 7° from the normal to the ab plane": 0.82, "at 7° from a": 1.1}, "electron_density_of_states_mass_mₑ": 0.7, "effective_density_of_conduction_states_at_300_K_per_cm3": 1.5e+19, "conduction_bottom_at": "zone-boundary point k = (0.5, 0, 0)", "distance_to_the_next_conduction_band_eV": 0.29, "hole_mass_mₑ": 1.3, "hole_masses_by_direction_mₑ": {"along b": 0.52, "along c": 4.5, "normal to the bc plane": 6.5}, "hole_density_of_states_mass_mₑ": 2.8, "effective_density_of_valence_states_at_300_K_per_cm3": 1.2e+20, "valence_top_at": "Γ", "distance_to_the_next_valence_band_eV": 0.04}, "structure": {"cell": {"a": 6.708, "b": 6.961, "c": 9.134, "beta": 108.33}, "sites": [["Rb", "2e", 0.2365, 0.25, 0.434], ["Ca", "2e", 0.264, 0.25, 0.9496], ["P", "2e", 0.7026, 0.25, 0.8208], ["Se", "2e", 0.8975, 0.25, 0.0645], ["Se", "2e", 0.8942, 0.25, 0.6649], ["Se", "4f", 0.4912, -0.0014, 0.7792]], "relaxed_in": "r²SCAN+rVV10", "starting_structure": "a calculated one from the Alexandria database"}, "ground_state": {"method": "r²SCAN+rVV10", "program": "dft", "energy_above_hull_meV_per_atom": 0, "magnetic_order": "none"}, "run_times": {"this_property": ["r²SCAN+rVV10 single point with band energies, 5 runs (14 atoms, 24 k-points): from 14 s (bands at 48 k-points) to 55 s (bands at 320 k-points) on 16 vCPUs (Intel Xeon), summing to 2.9 min.", "r²SCAN+rVV10 single point with band energies (14 atoms, 24 k-points, bands at 1 k-point): 17 s on 4 vCPUs (Intel Xeon).", "BoltzTraP2, band interpolation and Boltzmann transport (14 atoms, 7 bands, 462 irreducible k-points): 5 s on 4 vCPUs (AMD EPYC).", "Together these used 47 vCPU-minutes."]}}